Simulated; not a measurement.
{"formula": "TaC", "space_group": "Fm-3m", "property": "optical response and colour of a metal", "method": {"name": "r²SCAN", "program": "dft", "known_error": "In our tests on 21 metals, its reflectance near 633 nm missed the measured one by 4 percentage points in the median, but by 19 to 28 in copper, TiN and AuAl₂, and in an earlier test by 38 in VN."}, "notes": ["The spectrum is that of independent particles, without local fields or spin–orbit coupling. The free electrons' damping isn't calculated, but taken as 0.1 eV. The transitions between bands are smeared by 0.1 eV, and their lifetimes, which would smooth peaks and dips, are left out.", "A reflectance is a flat surface's at normal incidence, and the colour is that of its mirror reflection in daylight. They and ε are means over polarisations. The film is free-standing and has that mean ε, and the sunlight is AM1.5G. The sphere is far smaller than the wavelength, and a value for a range is a mean over photon energy. The dip is the lowest clear local minimum from 390 to 750 nm, and its place is only rough.", "The lowest plasmon is taken as the first energy at which ε₁ rises through zero with an ε₂ under 2, or under 5 if that zero is sharp. The strongest peak of energy loss can lie far higher. Over 8 eV ε₁ often grazes zero, so the plasmon can be many eV wide, and another zero could have counted. Its energy hasn't been tested against measurement."], "values": {"unscreened_plasma_energy_of_free_electrons_eV": 8.44, "lowest_plasmon_eV": 11.77, "interband_onset_eV": null, "reflectance_percent": {"450 nm": 31, "550 nm": 60, "633 nm": 68, "650 nm": 69}, "permittivity_at_633_nm": {"ε1": -9.6, "ε2": 9.4}, "dip_in_reflectance": {"wavelength_nm": 410, "reflectance_percent": 27}, "interband_ε2": {"0.5 eV": 19, "0.75 eV": 10, "1 eV": 9.9, "1.25 eV": 13, "1.5 eV": 9.8, "2 eV": 8.3, "3 eV": 5.5, "5 eV": 17}, "plasmonic_quality_−ε1/ε2_at_633_nm": 1.0, "colour_CIELAB": {"L*": 81, "a*": -1, "b*": 29, "C*": 29}, "sunlight_absorbed_by_an_opaque_piece_percent": 30, "daylight_through_a_10_nm_film_percent": 46, "absorption_of_a_small_sphere_in_water_um2_per_um3": {"400 to 700 nm": 29, "700 to 1350 nm": 3.4}, "mean_interband_ε2_from_800_to_2500_nm": 12}, "measured": ["Measured: plasma energy 7.9 eV (fit to optical phase data)."], "structure": {"cell": {"a": 4.462}, "sites": [["Ta", "4a", 0, 0, 0], ["C", "4b", 0.5, 0.5, 0.5]], "relaxed_in": "r²SCAN", "starting_structure": "a measured one from the Crystallography Open Database"}, "ground_state": {"method": "r²SCAN", "program": "dft", "energy_above_hull_meV_per_atom": 0, "magnetic_order": "none"}, "notes_on_the_results": {"notes": ["The DFT code found the electrons' ground state again for the spectrum, with its own PAW datasets, at the structure that an earlier build had relaxed. The spectrum's ε₁ includes, at each photon energy, the part from the empty bands above those that are summed, and from the atoms' cores where their datasets allow that.", "The mean ε₁ first rises through zero at 2.71 eV, but with an ε₂ of 5.5 that is too damped to count as a plasmon. The lowest zero that is sharp, or has little loss, is the plasmon at 11.77 eV.", "Up to 8 eV, the mean ε₂ of the transitions between bands has local peaks of 20 at 0.5 eV, 13 at 1.2 eV, 18 at 4.9 eV and 10 at 7.4 eV. It is already over 1 at 0.3 eV, the lowest energy that is looked at, so no onset is given. A clear window, in which it stays under 1 just above the plasmon, is looked for only where the plasmon lies under 5 eV.", "Between 0.5 and 5 eV, a small sphere of it in water absorbs with its most prominent peak at 2.48 eV, where its cross-section for each volume is 45 μm² per μm³ and ε is −2.7 + 5.8i. The sphere's plasmon needs ε₁ near −3.5 and a small ε₂."]}, "run_times": {"this_property": ["r²SCAN single point with independent-particle optics (2 atoms, 14×14×14 k-mesh, 16 empty bands, k·p interpolation between the k-points): 35 s on 16 vCPUs (Intel Xeon)."]}}